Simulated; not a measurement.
{"formula": "Mn2VO9", "space_group": "P2_1", "property": "effective masses", "method": {"name": "r²SCAN+U+rVV10 without spin–orbit coupling or phonons, as the bare bands' conductivity masses, averaged over each edge's carriers at 300 K", "program": "The DFT code and BoltzTraP2 26.3.1"}, "notes": ["The layers lie in the ab plane.", "A carrier's mass is the harmonic mean over directions.", "The distance to the next band is the least at one k-point, among the states within 0.1 eV of the edge.", "The moments are held in their order, which a real crystal may have lost at 300 K. Another order, even of nearly the same energy, can halve or double a heavy mass.", "Values are capped at 50 mₑ. A heavier mass is only rough, and the interpolation's noise can make it far too light.", "These masses can depend strongly on the U, and with the same U two codes differed by a quarter in one of our tests. Real carriers in such a crystal may hop as small polarons, which are left out.", "The remaining notes are on the crystal's structure and ground state.", "In our tests on oxides, the gap in r²SCAN with a U missed measured ones by 0.5 eV on average, and was about as often too wide as too narrow.", "r²SCAN+U+rVV10 can choose the wrong magnetic order, or give one to a crystal that really has none.", "With a U, an order of the d orbitals can distort a crystal far more than it really does."], "caution": "Some of these results are doubtful; see the notes after them.", "structure": {"cell": {"a": 5.194, "b": 8.886, "c": 7.492, "beta": 109.95}, "sites": [["Mn", "2a", 0.0064, 0, 0.4797], ["Mn", "2a", 0.2721, 0.1694, 0.0672], ["V", "2a", 0.3717, 0.5878, 0.2349], ["O", "2a", 0.0329, 0.6626, 0.6038], ["O", "2a", 0.0634, 0.6218, 0.0304], ["O", "2a", 0.1084, 0.3826, 0.6831], ["O", "2a", 0.1464, 0.4839, 0.3619], ["O", "2a", 0.3048, 0.3461, 0.0898], ["O", "2a", 0.3338, 0.9666, 0.5862], ["O", "2a", 0.4022, 0.1071, 0.9018], ["O", "2a", 0.4026, 0.0767, 0.2533], ["O", "2a", 0.4153, 0.7387, 0.3489]], "relaxed_in": "r²SCAN+U+rVV10 (U = 1.7 eV on Mn and 1 eV on V)", "starting_structure": "a guess, made by putting other elements into another crystal's structure, and relaxing or resizing it with learned potentials"}, "values": {"electron_mass_mₑ": 6.7, "electron_masses_by_direction_mₑ": {"along b": 4.3, "along [101]": 6.0, "at 21° from [10−1]": 20}, "electron_mass_within_layers_mₑ": 6.7, "electron_density_of_states_mass_mₑ": 5.4, "effective_density_of_conduction_states_at_300_K_per_cm3": 3.1e+20, "distance_to_the_next_conduction_band_of_its_spin_eV": 0.0, "hole_mass_mₑ": 5.0, "hole_masses_by_direction_mₑ": {"along a": 1.8, "along b": 46, "normal to the ab plane": "over 50"}, "hole_mass_within_layers_mₑ": 3.4, "hole_density_of_states_mass_mₑ": 9.7, "effective_density_of_valence_states_at_300_K_per_cm3": 7.6e+20, "distance_to_the_next_valence_band_of_its_spin_eV": 0.0}, "ground_state": {"method": "r²SCAN+U+rVV10", "program": "dft", "energy_above_hull_meV_per_atom": 409, "magnetic_order": "antiferromagnetic"}, "notes_on_the_results": {"notes": ["Holes: 1.77 mₑ along a, 46.1 along b and 72 normal to the ab plane, with a harmonic mean of 4.99. Within the layers the mass runs from 1.77 mₑ along a to 46.1 along b, with a harmonic mean of 3.40. Their density-of-states mass, with all bands and valleys, is 9.71 mₑ. At the edge's own wavevector, the next band of its spin lies 0.05 eV lower. Among the states within 0.1 eV of the edge, that vertical distance falls to zero.", "The gap of these bands, 0.86 eV, is well under HSE06's, 1.96, but HSE06 can overstate the gaps of such compounds, so either may be the nearer.", "The magnetic cell is twice as large as the crystal's primitive cell. That folds the bands, so the next band can be the same one, brought from another wavevector.", "The remaining notes are on the crystal's structure and ground state.", "The crystal's relaxation began in space group Cmc2_1 with 24 atoms in the primitive cell, and didn't keep that symmetry."], "on_the_method": {"known_error": "We have no test on magnets or on bands as narrow as its electrons' and holes', whose masses depend strongly on the functional and the U, and whose real carriers often hop as small polarons."}}, "run_times": {"this_property": ["r²SCAN+U+rVV10 single point with band energies, 6 runs (48 atoms, 60 k-points, spin-polarised): from 70 s (bands at 32 k-points) to 5.8 min (bands at 218 k-points) on 16 vCPUs (AMD EPYC), summing to 25 min.", "BoltzTraP2, band interpolation and Boltzmann transport (48 atoms, 24 bands, 210 irreducible k-points): 8 s on 4 vCPUs (AMD EPYC).", "Together these used 6.7 vCPU-hours."]}}